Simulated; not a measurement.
{"film": "amorphous In–Ga oxide (In:Ga = 3:1)", "defect": "one H in an oxygen vacancy", "method": "Plane-wave PAW DFT in VASP 6.6.1, with the potentials In_d, Ga_d_GW, Zn, O and H, at 450 eV, in a periodic amorphous cell of about 72 metal atoms, made self-consistent at the one k-point (¼, ¼, ¼). Each run begins with a rough one in PBEsol, which in a charged cell gives a BRMIX warning, as it starts from neutral atoms. Every run is a single point at a structure that r²SCAN relaxed in our DFT code, in a cell that a learned potential had quenched. A defect's structure is a minimum from a search about one site. It needn't be the lowest there, nor its charge the stable one. The cell has one defect for about 100 O, and a uniform background cancels any charge. Its O are matched to the perfect film's by the least movement, which also names any vacant site, and a distance from the defect is from the nearest of that site and its H. r²SCAN and LAK are meta-GGAs, and HSE06 is a screened hybrid. A quadrupole coupling, as NMR sees it, is C_Q = eQV_zz/h, where V_zz is the largest principal value in size of the electric field gradient at the nucleus, with the atoms at rest and no spin. η is that tensor's asymmetry, from 0 to 1, and near 1 the sign of C_Q means little. Q is 2.85783 for ²H, −25.58 for ¹⁷O, 772 for ¹¹⁵In, 107 for ⁷¹Ga and 122 for ⁶⁷Zn, in mb (Pyykkö, Mol. Phys. 116, 1328, 2018), the last good to 8%. The cores are frozen, so their polarisation is left out. The atoms described are any H, any hydroxyl's O, the nearest metal to any H on metal and, where electrons are trapped, the nearby metal or pair of metals whose spheres gain most s electrons in r²SCAN. Beside an H, those must also match the metals that hold the electrons in our DFT code. If that leaves no O or no metal, the most changed one is added, which is that within 4 Å whose 1s level the defect moves most, up or down. In, Ga and Zn count as bonded to O within 2.65, 2.35 and 2.5 Å, and to H within 2.45, 2.2 and 2.25, and H to O within 1.3.", "film's_making": "The film is modelled by 8 cubic, periodic and stoichiometric cells of 180 atoms, with no surface and no hydrogen of their own. A learned potential cooled each from a melt, at 10 K/ps from 1,900 to 700 K, at no pressure. r²SCAN relaxed the cells to zero pressure, though a cube keeps a shear stress of about 1 GPa, and aged them: it put a vacancy (neutral, and +2) or a proton at each O, or a hydride beside each metal atom, relaxed, undid that and relaxed again, and kept any form that was over 0.04 eV lower with no O–O or metal–metal bond. A wider search can still find lower ones. A sputtered or ALD film isn't made so, and its structure may differ.", "known_errors": "Against PySCF's r²SCAN with all electrons in 11 small molecules, the gradients at In, Ga and Zn were on average 10 to 12% too small with the usual potentials, and 2 to 4% with semicore ones, which free the next s and p shells. With either they were about 4% too small at O, and 3% too large at H. In four cells of amorphous InGaZnO₄, semicore potentials raised In's by 10%, Ga's by 9% and Zn's by 4%. No value here is corrected for that. In five defects' cells with the usual potentials, a cutoff of 600 eV or four k-points moved an element's in r²SCAN by under 1% on average. No larger cell was tried, and no second code has repeated a film.", "lab_check": "Against seven measured couplings of Zn, Ga and O in crystalline oxides and hydroxides, r²SCAN's median miss was 20%, which misses our bar of 15%, LAK's 20% and HSE06's 18%. r²SCAN's were 20 to 26% too small at three Ga, 43% at the one Zn, and up to 17% too large at three O. With semicore potentials, which we tried afterwards, its median miss was 18%. We found none at In or H, or in a film.", "series": "Quadrupole couplings: single H atoms in oxygen vacancies in amorphous In–Ga oxide (In:Ga = 3:1)", "cell": {"name": "cell 2, site 76", "atoms_with_no_defect": "In54 Ga18 O108", "side_Å": 13.36, "film's_density_g/cm³": 6.51}, "charge": "−1", "hydrogen_is": "H on metal", "metals_about_the_vacant_site_in_the_perfect_film": "InGa2", "atoms_within_4_Å_of_the_defect_or_described_below,_by_their_numbers_in_this_cell,_xyz_in_Å": "the vacant site: 0.12 -0.46 -0.46; H 179: 0.00 0.00 0.00; Ga 56: 0.35 -0.93 1.23; In 5: 0.91 1.24 -1.18; O 105: 0.44 -0.48 -2.41; Ga 64: 1.74 -1.75 -2.18; O 151: -0.43 -2.60 1.16; O 95: -0.72 -0.29 2.64; O 100: 0.56 2.34 1.45; O 176: 2.06 -0.93 1.81; O 147: -2.48 1.41 0.45; Ga 55: -2.33 1.09 -1.34; O 162: -2.34 -0.60 -2.00; O 170: -0.89 1.90 -2.15; O 133: 2.82 1.49 -0.01; O 126: 1.26 -3.42 -1.47; Ga 71: 0.64 -3.82 0.31; In 26: -1.13 -0.58 -3.85; In 17: 0.27 1.41 3.37; O 117: 2.53 1.30 -2.59; In 0: 3.76 -0.10 -1.46; O 136: 1.08 3.46 -1.32; In 44: -2.96 1.03 2.41", "about_this_form": ["A wider search in r²SCAN has since found a lower form at this site and charge.", "In r²SCAN this form's highest filled level lies over the conduction edge or within 0.3 eV of it, so in a larger cell the band may take its electrons.", "Its H is bonded as at charge +1, and metals nearby trap the two further electrons. Except in Ga-rich films with no In, such forms nearly always lie over their site's form at +1 in HSE06, even with the Fermi level at the conduction edge."], "nuclei": [{"nucleus": "²H of atom 179", "is": "an H on metal", "neighbours_(and_how_many_O_each_metal_has)": "Ga at 1.58 Å (3 O), In at 1.94 Å (5 O); nearest O at 2.50 and 2.75 Å", "C_Q_MHz": {"r²SCAN": 0.094, "LAK": 0.099, "HSE06": 0.096}, "η": {"r²SCAN": 0.19, "LAK": 0.18, "HSE06": 0.19}}, {"nucleus": "¹⁷O of atom 162", "is": "the most changed O within 4 Å", "neighbours_(and_how_many_O_each_metal_has)": "Ga at 1.81 Å (4 O), In at 2.04 Å (5 O), In at 2.22 Å (6 O)", "from_the_defect_Å": 2.91, "in_the_perfect_film": "Ga at 1.87 Å (4 O), Ga at 2.00 Å (5 O), In at 2.09 Å (5 O), In at 2.64 Å (7 O)", "moved_from_there_Å": 0.33, "in_the_perfect_film_in_r²SCAN": {"C_Q_MHz": 3.83, "η": 0.54}, "C_Q_MHz": {"r²SCAN": 5.27, "LAK": 4.85, "HSE06": 5.49}, "η": {"r²SCAN": 0.12, "LAK": 0.16, "HSE06": 0.1}}, {"nucleus": "⁷¹Ga of atom 56", "is": "the nearest metal to an H on metal", "neighbours": "O at 1.80, 1.85 and 1.88 Å; H at 1.58 Å; nearest metal In at 2.99 Å", "from_the_defect_Å": 1.58, "in_the_perfect_film": "O at 1.81, 1.81, 1.87 and 1.88 Å; nearest metal In at 2.98 Å", "moved_from_there_Å": 0.09, "in_the_perfect_film_in_r²SCAN": {"C_Q_MHz": 18.3, "η": 0.24}, "C_Q_MHz": {"r²SCAN": 14.5, "LAK": 14.6, "HSE06": 15.0}, "η": {"r²SCAN": 0.65, "LAK": 0.65, "HSE06": 0.64}}, {"nucleus": "¹¹⁵In of atom 0", "is": "a metal with a share of the trapped electrons", "neighbours": "O at 2.14, 2.18, 2.23 and 2.35 Å; nearest metal Ga at 2.70 Å", "from_the_defect_Å": 3.79, "in_the_perfect_film": "O at 2.07, 2.19, 2.21, 2.23, 2.28 and 2.43 Å; nearest metal In at 3.01 Å", "moved_from_there_Å": 0.97, "s_electrons_gained_in_r²SCAN": 0.16, "in_the_perfect_film_in_r²SCAN": {"C_Q_MHz": -179, "η": 0.95}, "C_Q_MHz": {"r²SCAN": 318, "LAK": 322, "HSE06": 336}, "η": {"r²SCAN": 0.86, "LAK": 0.92, "HSE06": 0.91}}, {"nucleus": "⁷¹Ga of atom 64", "is": "a metal with a share of the trapped electrons", "neighbours": "O at 1.83, 1.88 and 2.03 Å; nearest metal In at 2.70 Å", "from_the_defect_Å": 2.69, "in_the_perfect_film": "O at 1.82, 1.87, 1.99, 2.00 and 2.06 Å; nearest metal In at 2.92 Å", "moved_from_there_Å": 2.11, "s_electrons_gained_in_r²SCAN": 0.14, "in_the_perfect_film_in_r²SCAN": {"C_Q_MHz": -17.5, "η": 0.5}, "C_Q_MHz": {"r²SCAN": 22.2, "LAK": 23.6, "HSE06": 23.3}, "η": {"r²SCAN": 0.47, "LAK": 0.32, "HSE06": 0.42}}], "other_atoms_within_4_Å": {"columns": "the atom (and its neighbours), its distance from the defect in Å, C_Q in MHz in the perfect film in r²SCAN, the same here in r²SCAN, LAK and HSE06, and η here in r²SCAN", "rows": ["In 5 (5 O and 1 H, was 6 O) 1.94 229 -119 -118 -126 0.75", "O 105 (In2Ga) 1.97 4.67 5.47 5.06 5.59 0.49", "O 151 (InGa2) 2.74 5.27 5.89 5.51 6.09 0.47", "O 95 (In3Ga) 2.75 3.28 3.35 3.05 3.55 0.53", "O 100 (In3, was In4) 2.81 2.58 3.25 2.96 3.46 0.37", "O 176 (In2Ga) 2.89 5.37 -4.62 -4.39 -4.82 0.95", "O 147 (In2Ga) 2.89 -4.70 -5.11 -4.76 -5.30 0.51", "Ga 55 (4 O) 2.90 13.6 -10.8 -10.9 -11.4 0.94", "O 170 (In2Ga) 3.00 3.97 3.08 2.83 3.27 0.91", "O 133 (In4) 3.19 3.52 -3.20 -3.00 -3.38 0.79", "O 126 (Ga3) 3.33 7.32 6.57 6.22 6.75 0.39", "Ga 71 (4 O) 3.48 15.2 -14.6 -14.4 -15.3 0.63", "In 26 (6 O, was 7 O) 3.61 -296 -115 -116 -122 0.74", "In 17 (5 O) 3.66 257 224 221 236 0.40", "O 117 (In4, was In3) 3.67 5.97 -2.36 -2.24 -2.51 0.89", "O 136 (In4) 3.86 1.71 1.18 1.12 1.23 0.94", "In 44 (6 O) 3.95 -206 -194 -193 -203 0.55"]}, "run_times": ["r²SCAN ground state, with core levels and field gradients, in VASP, 2 runs (180 atoms): 729 to 739 s each on 16 vCPUs (AMD EPYC, Intel Xeon).", "LAK ground state, with core levels and field gradients, in VASP (180 atoms): 758 s on 16 vCPUs (Intel Xeon).", "HSE06 ground state, with core levels and field gradients, in VASP (180 atoms): 3,480 s on 16 vCPUs (AMD EPYC)."]}